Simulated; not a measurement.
{"formula": "Y2ZrZn3", "space_group": "P-3m1", "property": "plasma frequency and Fermi velocity", "method": {"name": "r²SCAN", "program": "The DFT code and BoltzTraP2 26.3.1", "known_error": "In our tests on 28 metals, its plasma frequencies missed the measured ones by 13% in the median and were mostly too high, most of all in the magnets Fe and FeSn, at 1.7 and 2.6 times the measured."}, "notes": ["BoltzTraP2 interpolated the bands from 1842 irreducible k-points. The sums over the Fermi surface are at 300 K, without spin–orbit coupling, averaged over magnetic domains. The plasma frequency is Drude's, unscreened. All electrons are taken to have one mean free path λ, which isn't calculated. Correlations that make electrons heavier are left out.", "These are the figures of the magnetic order that is given, and can change much with that order.", "The remaining notes are on the crystal's structure and ground state.", "r²SCAN can give a metal moments that are too large, or that the real one lacks, and can choose the wrong order."], "caution": "The crystal's structure or ground state is in some doubt; see the notes after the results.", "values": {"plasma_frequency_eV": 2.57, "rms_fermi_velocity_1e5_m_per_s": 3.17, "resistivity_times_mean_free_path_1e-16_ohm_m2": 25.7, "lowest_plasma_frequency_eV": 2.49, "highest_plasma_frequency_eV": 2.73, "resistivity_times_mean_free_path_along_best_axis_1e-16_ohm_m2": 23.9, "resistivity_times_mean_free_path_along_worst_axis_1e-16_ohm_m2": 26.6}, "structure": {"cell": {"a": 4.923, "c": 6.046}, "sites": [["Y", "2d", "1/3", "2/3", 0.3221], ["Zr", "1a", 0, 0, 0], ["Zn", "1b", 0, 0, 0.5], ["Zn", "2d", "1/3", "2/3", 0.8338]], "relaxed_in": "r²SCAN", "starting_structure": "a calculated one from the Alexandria database"}, "ground_state": {"method": "r²SCAN", "program": "dft", "energy_above_hull_meV_per_atom": 49, "magnetic_order": "antiferromagnetic"}, "notes_on_the_results": {"notes": ["The plasma frequency is 2.49 eV in the ab plane and 2.73 along c, with a root mean square of 2.57. On their own k-mesh, these sums have 0.53 states per eV and atom at the Fermi level.", "The resistivity times λ is 26.6 × 10⁻¹⁶ Ω m² in the ab plane and 23.9 along c, with a harmonic mean of 25.7.", "The remaining notes are on the crystal's structure and ground state.", "In its magnetic order, a distortion strains the crystal by up to 0.3% and shifts atoms by up to 0.01 Å, which is averaged out in the structure that is given."]}, "run_times": {"this_property": ["r²SCAN single point with band energies, 8 runs (12 atoms, 320 k-points, spin-polarised): from 25 s (bands at 82 k-points) to 88 s (bands at 921 k-points) on 16 vCPUs (AMD EPYC), summing to 7.8 min.", "BoltzTraP2, band interpolation and Boltzmann transport, 4 runs (12 atoms, 16 bands): from 4 s (82 irreducible k-points) to 17 s (1,842 irreducible k-points) on 4 vCPUs (AMD EPYC), summing to 30 s.", "Together these used 2.1 vCPU-hours."]}}